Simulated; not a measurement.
{"formula": "RbK2Tb(PO4)2", "space_group": "P-3m1", "property": "band gap", "method": {"name": "HSE06, without phonons or spin–orbit coupling", "program": "our DFT code"}, "notes": ["Real 4f levels can lie within the gap, and absorb light below it.", "The remaining notes are on the crystal's structure and ground state.", "Tb is calculated as trivalent, with its 4f electrons held in the core, so their moment and levels are left out. Its PAW file is pslibrary's, regenerated with an added f projector that was set by agreement with VASP."], "values": {"band_gap_eV": 6.69, "gap_type": "indirect", "valence_top_at": "A", "conduction_bottom_at": "Γ", "least_direct_gap_eV": 6.8, "least_direct_gap_at": "Γ"}, "structure": {"cell": {"a": 5.678, "c": 7.721}, "sites": [["Rb", "1a", 0, 0, 0], ["K", "2d", "1/3", "2/3", 0.271], ["Tb", "1b", 0, 0, 0.5], ["P", "2d", "1/3", "2/3", 0.7429], ["O", "2d", "1/3", "2/3", 0.9378], ["O", "6i", 0.1858, 0.8142, 0.6699]], "relaxed_in": "r²SCAN", "starting_structure": "a calculated one from the Open Quantum Materials Database"}, "ground_state": {"method": "r²SCAN", "program": "our DFT code", "energy_above_hull_meV_per_atom": 7, "band_gap_eV": 5.68, "magnetic_order_without_4f_moments": "none"}, "notes_on_the_results": {"notes": ["The remaining notes are on the crystal's structure and ground state.", "Tb's filled 4f level can really lie above the anions' bands, and narrow the gap greatly. Tb₂O₃'s measured optical gap is 3.8 eV (quoted by Gillen et al., arXiv:1208.0503), while in our test HSE06 gave 5.1 with Tb's 4f shell frozen."], "on_the_method": {"known_error": "In our tests on 19 crystals other than halides to which it gave over 6 eV, HSE06 missed the measured gap, mostly an edge of absorption, by 0.65 eV on average, and was usually too narrow."}}, "run_times": {"this_property": ["Our DFT code, HSE06 single point with band energies (14 atoms, 36 k-points, bands at 3 k-points): 69 s on 16 vCPUs (Intel Xeon)."]}}